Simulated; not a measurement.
{"material": "Ho on BP(001)", "family": "semiconductors under one contact", "design": {"semiconductor": "BP", "face": "(001)", "contact": "Ho"}, "name": "Ho on BP(001)", "semiconductor": "BP", "semiconductor_face": "(001)", "contact": "Ho", "contact_structure": "hcp", "contact_space_group": "P6_3/mmc", "spin": "none, so any magnetic order is left out", "terminating_element": null, "segregated_element": null, "method": "Periodic cells of alternating semiconductor and contact, each with two interfaces and its own orientation of the contact, which takes the strain. The learned potential PET-MAD chose each cell's endings and arrangement. Our DFT code then relaxed all but the semiconductor's middle in r²SCAN (PAW, 480 eV). A barrier joins r²SCAN's Fermi level to the bulk's HSE06 band edges through the electrostatic potential in that middle, with spin–orbit coupling in the valence edge. It and the interface energy are means of the cell's two interfaces. The interface energy is against the bulk semiconductor and the strained contact, whose strain energy is r²SCAN's, at the chemical potentials given, which are in the middle of any range that is left free, and against the pure element for any added atoms. What any stress in that crystal adds to their difference is taken out. The comparison with measurements doesn't test that strain energy. The interface energy with no reservoir has each cell at the potentials that favour it least, of those that the two crystals allow. A relaxation has settled once its forces are under 0.12 eV/Å and the next step promises under 0.03 eV, or once they are under 0.35 eV/Å and two steps have gained under 0.03 eV.", "check_against_measurements": {"summary": "The calculated electron barriers were compared with 84 published values, for cleanly laid metals and a few silicides on 16 semiconductors, and their difference between two semiconductors under one contact was 0.42 eV off (root mean square), or 0.38 eV without two partly finished cases. Diamond, SiC, GaN and ZnO were then set aside, as their barriers had been 0.6 to 1.2 eV off in separate checks of changing the contact, and on the other eleven it was 0.30 eV off, against 0.58 eV for predicting none, with barriers that were 0.16 eV too low on average, and nearly 0.4 eV on ZnS, ZnTe and CdTe. The difference between two contacts on one III–V crystal was worse than predicting none, and so was that between two nitrides or other such compounds on Si or Ge. On Ge, counting a later comparison, six of the seven contacts that were calculated under 0.35 eV measure 0.49 to 0.60. The ordered alloys, InAs, GaSb, AlSb, AlP, BP, BAs, BeTe, CdSe, the polar faces of CdS, compound contacts on any of these but Si and Ge, hole barriers, interface energies and the effect of changing the face are unchecked.", "properties": {"electron barrier": {"bar": "missed, with an error in a change of 0.42 eV, against a bar of 0.40 and 1.50 for predicting no change, once two partly finished cases are counted", "least_change_taken_as_resolved": "0.45 eV"}}, "failed": {"a barrier's change between two contacts on one III–V crystal": "an error in a change of 0.22 eV, against a bar of 0.40 and 0.17 for predicting no change", "a barrier's change between two nitrides or other such compounds on Si or Ge": "an error in a change of 0.36 eV, against a bar of 0.40 and 0.26 for predicting no change"}}, "notes": ["the 4f electrons of Ho are held in the core, as for a trivalent atom", "every interface is clean and at 0 K; the search lets the outer 3 to 4 Å of each crystal mix, which for a reactive metal can take up most or all of the contact, as that may be only 11 Å thick", "the search is short and can miss the lowest arrangement, and the barriers have no image lowering or band bending", "the k-mesh is shifted to leave out the zone's centre, so states at a band's very edge aren't sampled; a negative barrier means that the Fermi level lies in the band, and its size is rough", "VASP supplied the band edges' small steps from the k-mesh to the true extrema, and the spin–orbit shift", "the learned potential was given Y in place of Ho"], "caution": "Some of these results are doubtful; see the notes after them.", "electron_barrier_eV": 0.73, "hole_barrier_eV": 1.21, "hse06_band_gap_eV": 1.95, "interface_energy_J_per_m2": -0.72, "interface_energy_with_no_reservoir_J_per_m2": -0.28, "values_are": "means over the cells", "cells_without_a_result": 0, "barrier_standard_error_eV": 0.14, "barrier_standard_error_is": "from the 0.14 eV by which such a contact's cells usually scatter", "chemical_potentials_against_the_elements_eV": {"B": -0.48, "P": -0.48, "Ho": 0.0}, "cells": [{"contact_face": "(0001)", "contact_strains_percent": [6.6, 2.6], "area_angstrom2": 61.6, "formula": "B54Ho25P61", "electron_barrier_eV": 0.73, "hole_barrier_eV": 1.21, "interface_energy_J_per_m2": -0.72, "rough_electron_barriers_at_the_semiconductors_upper_and_lower_faces_from_the_field_in_its_middle_eV": [0.82, 0.65], "k_mesh": [4, 4, 1], "largest_force_eV_per_angstrom": 0.067, "relaxation_settled": true, "thickest_mixed_layer_angstrom": 1.9, "contact_atoms": 25, "contact_atoms_over_3.6_angstrom_from_the_semiconductors": 12, "structure_from_the_learned_potential": {"lattice_angstrom": [[-6.409, 0.0, 0.0], [-3.205, -9.614, 0.0], [-1.578, -3.884, 36.113]], "species": ["Ho", "Ho", "Ho", "Ho", "Ho", "Ho", "Ho", "Ho", "Ho", "Ho", "P", "P", "P", "P", "P", "P", "B", "B", "B", "B", "B", "B", "P", "P", "P", "P", "P", "P", "B", "B", "B", "B", "B", "B", "P", "P", "P", "P", "P", "P", "B", "B", "B", "B", "B", "B", "P", "P", "P", "P", "P", "P", "B", "B", "B", "B", "B", "B", "P", "P", "P", "P", "P", "P", "B", "B", "B", "B", "B", "B", "P", "P", "P", "P", "P", "P", "B", "B", "B", "B", "B", "B", "P", "P", "P", "P", "P", "P", "B", "B", "B", "B", "B", "B", "P", "P", "P", "P", "P", "P", "B", "B", "B", "B", "B", "B", "P", "P", "P", "P", "P", "P", "B", "B", "B", "B", "B", "B", "P", "P", "P", "P", "P", "P", "Ho", "Ho", "Ho", "Ho", "Ho", "P", "Ho", "Ho", "Ho", "Ho", "Ho", "Ho", "Ho", "Ho", "Ho", "Ho"], "cartesian_positions_angstrom": [[-2.166, -5.123, -15.165], [-2.16, -1.199, -15.163], [-5.44, -6.91, -15.166], [-8.66, -9.012, -15.174], [-5.471, -3.151, -15.113], [-3.226, -6.992, -12.518], [-6.435, -8.916, -12.516], [-3.186, -3.161, -12.469], [-6.424, -1.229, -11.922], [-6.421, -5.135, -11.91], [-4.866, -3.199, -10.339], [-1.536, -3.197, -10.331], [-8.004, -6.87, -10.166], [-4.812, -6.853, -10.154], [-4.81, -9.16, -10.162], [-8.008, -9.18, -10.154], [-3.201, -3.202, -9.209], [-6.404, -3.203, -9.128], [-3.201, -6.507, -9.034], [-6.41, -6.497, -9.029], [-3.204, -9.524, -9.031], [-6.406, -9.517, -9.022], [-3.202, -4.813, -8.035], [-3.202, -1.596, -8.029], [-6.408, -4.821, -7.988], [-6.408, -1.586, -7.989], [-3.205, -8.009, -7.803], [-6.41, -8.012, -7.799], [-1.608, -4.815, -6.853], [-4.798, -4.817, -6.854], [-4.799, -1.591, -6.853], [-1.607, -1.592, -6.852], [-4.807, -8.011, -6.716], [-8.012, -8.01, -6.715], [-1.605, -3.204, -5.71], [-4.809, -9.638, -5.649], [-4.803, -3.204, -5.711], [-8.008, -9.638, -5.649], [-8.015, -6.384, -5.65], [-4.802, -6.385, -5.65], [-6.408, -6.395, -4.526], [-6.408, -3.205, -4.558], [-3.204, -6.397, -4.521], [-3.204, -3.204, -4.555], [-6.409, -9.625, -4.521], [-3.204, -9.627, -4.524], [-6.409, -4.807, -3.399], [-6.409, -1.602, -3.399], [-3.205, -4.807, -3.399], [-3.205, -1.602, -3.399], [-6.409, -8.012, -3.399], [-3.205, -8.012, -3.399], [-4.807, -8.012, -2.266], [-4.807, -4.807, -2.266], [-8.012, -8.012, -2.266], [-1.602, -4.807, -2.266], [-1.602, -1.602, -2.266], [-4.807, -1.602, -2.266], [-4.807, -6.409, -1.133], [-4.807, -3.205, -1.133], [-8.012, -6.409, -1.133], [-1.602, -3.205, -1.133], [-1.602, 0.0, -1.133], [-4.807, 0.0, -1.133], [0.0, 0.0, 0.0], [-3.205, -6.409, 0.0], [-3.205, 0.0, 0.0], [-6.409, -6.409, 0.0], [-6.409, -3.205, 0.0], [-3.205, -3.205, 0.0], [-3.205, -8.012, 1.133], [-3.205, -4.807, 1.133], [-6.409, -8.012, 1.133], [-6.409, -4.807, 1.133], [-6.409, -1.602, 1.133], [-3.205, -1.602, 1.133], [-4.807, -1.602, 2.266], [-8.012, -8.012, 2.266], [-1.602, -1.602, 2.266], [-4.807, -8.012, 2.266], [-4.807, -4.807, 2.266], [-1.602, -4.807, 2.266], [-8.012, -9.614, 3.399], [-8.012, -6.409, 3.399], [-4.807, -9.614, 3.399], [-4.807, -6.409, 3.399], [-4.807, -3.205, 3.399], [-1.602, -3.205, 3.399], [-3.204, -3.205, 4.532], [-3.204, -0.005, 4.535], [-6.41, -3.205, 4.532], [-0.001, -0.006, 4.535], [-3.204, -6.404, 4.535], [-6.41, -6.403, 4.535], [-3.204, -1.614, 5.676], [-6.41, -8.012, 5.656], [-6.411, -1.615, 5.676], [-3.206, -8.012, 5.656], [-3.204, -4.796, 5.676], [-6.412, -4.795, 5.676], [-4.808, -8.005, 6.785], [-8.013, -8.018, 6.785], [-4.808, -1.617, 6.812], [-4.808, -4.792, 6.811], [-1.604, -1.615, 6.821], [-1.604, -4.795, 6.821], [-4.808, -9.604, 7.913], [-4.809, -0.008, 7.911], [-4.81, -6.401, 7.911], [-8.013, -6.421, 7.914], [-4.808, -3.205, 7.981], [-1.603, -3.205, 8.001], [-6.418, -9.608, 9.036], [-9.61, -9.61, 9.04], [-3.215, -6.415, 9.036], [-6.405, -6.413, 9.042], [-3.224, -3.205, 9.155], [-6.392, -3.205, 9.154], [-3.208, -8.01, 10.172], [-6.41, -8.015, 10.172], [-3.129, -1.524, 10.265], [-6.485, -1.534, 10.264], [-3.131, -4.888, 10.264], [-6.486, -4.876, 10.265], [-4.774, -3.208, 11.778], [-4.819, -6.851, 12.077], [-8.022, -9.172, 12.077], [-1.588, -1.125, 12.541], [-8.001, -5.287, 12.541], [-2.82, -3.206, 13.738], [-3.72, -8.8, 15.232], [-6.922, -7.219, 15.223], [-3.929, -5.177, 15.279], [-3.924, -1.232, 15.276], [-6.968, -3.199, 15.308], [-8.048, -8.936, 18.13], [-4.857, -7.055, 18.166], [-8.026, -5.165, 18.068], [-4.813, -3.189, 18.153], [-1.619, -1.25, 18.089]]}, "structure_relaxed_in_r2scan": {"lattice_angstrom": [[-6.409, 0.0, 0.0], [-3.205, -9.614, 0.0], [-1.509, -3.84, 35.709]], "species": ["Ho", "Ho", "Ho", "Ho", "Ho", "Ho", "Ho", "Ho", "Ho", "Ho", "P", "P", "P", "P", "P", "P", "B", "B", "B", "B", "B", "B", "P", "P", "P", "P", "P", "P", "B", "B", "B", "B", "B", "B", "P", "P", "P", "P", "P", "P", "B", "B", "B", "B", "B", "B", "P", "P", "P", "P", "P", "P", "B", "B", "B", "B", "B", "B", "P", "P", "P", "P", "P", "P", "B", "B", "B", "B", "B", "B", "P", "P", "P", "P", "P", "P", "B", "B", "B", "B", "B", "B", "P", "P", "P", "P", "P", "P", "B", "B", "B", "B", "B", "B", "P", "P", "P", "P", "P", "P", "B", "B", "B", "B", "B", "B", "P", "P", "P", "P", "P", "P", "B", "B", "B", "B", "B", "B", "P", "P", "P", "P", "P", "P", "Ho", "Ho", "Ho", "Ho", "Ho", "P", "Ho", "Ho", "Ho", "Ho", "Ho", "Ho", "Ho", "Ho", "Ho", "Ho"], "cartesian_positions_angstrom": [[-2.148, -5.139, -15.102], [-2.119, -1.273, -15.105], [-5.466, -6.926, -15.08], [-8.694, -9.064, -15.077], [-5.47, -3.174, -15.052], [-3.233, -7.024, -12.528], [-6.43, -8.98, -12.538], [-3.174, -3.199, -12.477], [-6.425, -1.245, -11.913], [-6.43, -5.15, -11.916], [-4.862, -3.2, -10.337], [-1.552, -3.201, -10.317], [-8.011, -6.838, -10.175], [-4.81, -6.82, -10.17], [-4.808, -9.182, -10.174], [-8.011, -9.194, -10.169], [-3.208, -3.202, -9.211], [-6.408, -3.202, -9.123], [-3.206, -6.508, -9.046], [-6.412, -6.484, -9.046], [-3.207, -9.534, -9.048], [-6.409, -9.511, -9.044], [-3.205, -4.813, -8.032], [-3.206, -1.592, -8.03], [-6.409, -4.818, -7.984], [-6.409, -1.585, -7.986], [-3.204, -8.013, -7.824], [-6.409, -8.006, -7.823], [-1.611, -4.817, -6.851], [-4.799, -4.82, -6.851], [-4.8, -1.588, -6.85], [-1.609, -1.59, -6.851], [-4.807, -8.01, -6.728], [-8.012, -8.01, -6.727], [-1.606, -3.204, -5.712], [-4.812, -9.633, -5.655], [-4.803, -3.204, -5.712], [-8.007, -9.633, -5.654], [-8.017, -6.386, -5.655], [-4.802, -6.388, -5.654], [-6.41, -6.397, -4.528], [-6.409, -3.204, -4.559], [-3.204, -6.399, -4.522], [-3.204, -3.205, -4.556], [-6.409, -9.624, -4.523], [-3.205, -9.626, -4.527], [-6.409, -4.807, -3.399], [-6.409, -1.602, -3.399], [-3.205, -4.807, -3.399], [-3.205, -1.602, -3.399], [-6.409, -8.012, -3.399], [-3.205, -8.012, -3.399], [-4.807, -8.012, -2.266], [-4.807, -4.807, -2.266], [-8.012, -8.012, -2.266], [-1.602, -4.807, -2.266], [-1.602, -1.602, -2.266], [-4.807, -1.602, -2.266], [-4.807, -6.409, -1.133], [-4.807, -3.205, -1.133], [-8.012, -6.409, -1.133], [-1.602, -3.205, -1.133], [-1.602, 0.0, -1.133], [-4.807, 0.0, -1.133], [0.0, 0.0, 0.0], [-3.205, -6.409, 0.0], [-3.205, 0.0, 0.0], [-6.409, -6.409, 0.0], [-6.409, -3.205, 0.0], [-3.205, -3.205, 0.0], [-3.205, -8.012, 1.133], [-3.205, -4.807, 1.133], [-6.409, -8.012, 1.133], [-6.409, -4.807, 1.133], [-6.409, -1.602, 1.133], [-3.205, -1.602, 1.133], [-4.807, -1.602, 2.266], [-8.012, -8.012, 2.266], [-1.602, -1.602, 2.266], [-4.807, -8.012, 2.266], [-4.807, -4.807, 2.266], [-1.602, -4.807, 2.266], [-8.012, -9.614, 3.399], [-8.012, -6.409, 3.399], [-4.807, -9.614, 3.399], [-4.807, -6.409, 3.399], [-4.807, -3.205, 3.399], [-1.602, -3.205, 3.399], [-3.202, -3.205, 4.537], [-3.204, -0.005, 4.539], [-6.413, -3.205, 4.538], [-0.002, -0.004, 4.539], [-3.204, -6.405, 4.539], [-6.411, -6.406, 4.538], [-3.206, -1.611, 5.68], [-6.411, -8.011, 5.667], [-6.414, -1.61, 5.679], [-3.207, -8.012, 5.667], [-3.205, -4.8, 5.681], [-6.415, -4.801, 5.68], [-4.81, -8.014, 6.802], [-8.014, -8.01, 6.801], [-4.811, -1.611, 6.809], [-4.811, -4.801, 6.81], [-1.607, -1.612, 6.834], [-1.607, -4.799, 6.837], [-4.812, -9.612, 7.946], [-4.814, -0.001, 7.92], [-4.812, -6.41, 7.922], [-8.015, -6.414, 7.949], [-4.815, -3.206, 7.96], [-1.606, -3.205, 8.007], [-6.434, -9.613, 9.069], [-9.605, -9.616, 9.069], [-3.228, -6.413, 9.072], [-6.398, -6.409, 9.073], [-3.241, -3.206, 9.147], [-6.392, -3.206, 9.148], [-3.191, -8.017, 10.2], [-6.395, -8.013, 10.2], [-3.177, -1.552, 10.252], [-6.433, -1.557, 10.253], [-3.178, -4.858, 10.253], [-6.436, -4.853, 10.256], [-4.799, -3.205, 11.744], [-4.838, -6.763, 11.916], [-8.041, -9.259, 11.922], [-1.625, -1.123, 12.386], [-8.037, -5.28, 12.384], [-2.838, -3.203, 13.617], [-3.684, -8.839, 15.166], [-6.87, -7.192, 15.14], [-3.836, -5.193, 15.214], [-3.814, -1.21, 15.213], [-6.927, -3.189, 15.106], [-7.961, -8.921, 17.913], [-4.774, -7.06, 17.991], [-7.935, -5.137, 17.848], [-4.74, -3.189, 18.008], [-1.532, -1.265, 17.94]]}}], "notes_on_the_results": {"notes": ["in cell 1 the two interfaces together are rich in the semiconductor's anions, as the search could choose among a face's endings and add atoms; a real contact with fewer to draw on could have another barrier", "a thin film of so reactive a metal may not keep the strain whose energy is taken out of the interface energy, and that strain energy is worth about 0.1 J/m², or 19% of the interface energy", "in its cell the two crystals have mixed, so the interface isn't abrupt: the barrier there is that of the mixed layer found, and not of the contact's own crystal and face, and the interface energy includes the heat of that reaction, as far as this thin cell and short search let it go", "the search could add or remove atoms at the chemical potentials given, as if from a reservoir, and the interface energy includes what that gained; had the two crystals been their only source, with pure elements left over, the same cells would give −0.28 J/m², or less if those elements reacted in turn", "the builds before hold a lanthanide's 4f shell in the core by pslibrary's PAW files with an added f projector; that projector was set by agreement with VASP, so a repeat in VASP isn't wholly independent"]}, "run_times": ["structure search with the learned potential PET-MAD (140 atoms): 696 s on 16 vCPUs (AMD EPYC).", "r²SCAN relaxation in our DFT code (140 atoms): 124 s on 16 vCPUs (Intel Xeon).", "r²SCAN single point in our DFT code (140 atoms): 514 s on 16 vCPUs (AMD EPYC).", "r²SCAN relaxation of the bulk contact, strained and unstrained, in our DFT code (2 atoms): 43 s on 4 vCPUs (Intel Xeon)."]}